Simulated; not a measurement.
{"formula": "NaFeCr2O8", "space_group": "C2/m", "property": "orbital make-up of the electronic states", "method": {"name": "r²SCAN+U (U = 2.5 eV on Fe and 1 eV on Cr), with Löwdin's projections of the states", "program": "our DFT code", "known_error": "In our tests on eleven compounds of Cr to Ni, VASP's U, which acts on other orbitals than our DFT code's, gave the d states 1 to 9 points more of the valence edge, in one made the lowest empty state another band's, and moved the d states' centre up by up to 0.4 eV and the anion's p down by up to 0.6 in the five where those were compared, while another choice of orbitals often changes a share by 10 to 60% of itself."}, "notes": ["Our DFT code projects the states on free atoms' orbitals, made orthogonal by Löwdin's method, and our own script averages over energy, so counts and shares are approximate.", "A shell's centre is the mean energy of the middle 80% of its filled states, over all its element's atoms, and its marks are the means around their 10% and 90% points. Its count includes its share of the bonds, so a formally empty shell has one too.", "What a shell has below the lowest energy that is counted, as in the 2s bands of N, O and F, is left out, so its count can be short.", "Energies are from the valence-band top, and states are counted down to −12 eV. A shell may have gaps between its marks, so its centre is a mean and needn't be a level. Weight in a distant band can pull a mark far out, and the centre too.", "The U lowers the filled states of the shell that it acts on and raises the empty ones, so these figures depend on its size.", "The shares of the highest filled and the lowest empty state are means over any states that are degenerate with them. Those within 0.3 eV can differ, since a flatter band nearby can outweigh that state.", "The rest of the states lies in shells that aren't named, such as most elements' outer s, or in no orbital, as between the atoms. Most metals' empty p shells aren't projected on, so their neighbours' counts and shares take in part of that weight.", "The remaining notes are on the crystal's structure and ground state.", "In our tests on oxides, the gap in r²SCAN with a U missed measured ones by 0.5 eV on average, and was about as often too wide as too narrow.", "r²SCAN+U can choose the wrong magnetic order, or give one to a crystal that really has none."], "structure": {"cell": {"a": 8.524, "b": 5.512, "c": 6.829, "beta": 90.19}, "sites": [["Na", "2a", 0, 0, 0], ["Fe", "2c", 0, 0, 0.5], ["Cr", "4i", 0.3609, 0, 0.729], ["O", "4i", 0.2296, 0, 0.5538], ["O", "4i", 0.2781, 0, 0.9368], ["O", "8j", 0.0286, 0.2501, 0.2907]], "relaxed_in": "r²SCAN+U (U = 2.5 eV on Fe and 1 eV on Cr)", "starting_structure": "a calculated one from the Materials Project"}, "values": {"filled_shells": {"Fe 3d": {"electrons_per_atom": 5.6, "centre_eV": -5.69, "lower_mark_eV": -6.8, "upper_mark_eV": -1.8}, "Cr 3d": {"electrons_per_atom": 3.9, "centre_eV": -3.8, "lower_mark_eV": -4.9, "upper_mark_eV": -2.5}, "O 2p": {"electrons_per_atom": 4.7, "centre_eV": -2.36, "lower_mark_eV": -4.6, "upper_mark_eV": -0.6}}, "shares_within_0.3_eV_of_the_valence_band_top_percent": {"O 2p": 89, "Fe 3d": 7, "Cr 3d": 2, "the rest": 2}, "shares_within_0.3_eV_of_the_conduction_band_bottom_percent": {"Fe 3d": 43, "Cr 3d": 34, "O 2p": 19, "the rest": 4}, "shares_of_the_highest_filled_state_percent": {"O 2p": 93, "Fe 3d": 5, "Cr 3d": 1, "the rest": 1}, "shares_of_the_lowest_empty_state_percent": {"Fe 3d": 49, "Cr 3d": 32, "O 2p": 16, "the rest": 3}}, "ground_state": {"method": "r²SCAN+U", "program": "our DFT code", "energy_above_hull_meV_per_atom": 0, "magnetic_order": "antiferromagnetic"}, "run_times": {"this_property": ["Our DFT code, r²SCAN+U single point with density of states (24 atoms, 60 k-points, 560-point k-mesh for the density of states, spin-polarised): 2.4 min on 16 vCPUs (Intel Xeon)."]}}